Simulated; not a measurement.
{"material": "amorphous Y₀.₇Hf₀.₃O₁.₆₅ on 4H-SiC", "family": "amorphous insulators on GaN and silicon carbide", "design": {"channel": "4H-SiC", "host": "Y", "guest": "Hf", "share": 0.3, "nitrogen": 0}, "what": "one periodic stack of partly crystallised Y₀.₇Hf₀.₃O₁.₆₅ and 4H-SiC(0001), with two interfaces", "formula": "Hf10Y24C120H24O68Si120", "method": "Quenched from the melt with the learned potential PET-MAD, and partly relaxed in r²SCAN with the channel's inner planes held. The barriers use this stack's line-up, HSE06 edges for the channel, and dielectric-dependent PBE0 edges for the vibrating glass. The channel is two mirrored halves, whose backs are capped with hydrogen and face each other across a gap.", "check_against_measurements": {"summary": "Barriers for holes were compared with 18 photoemission values from three groups, mostly of simple oxides on GaN. A change of insulator within one group's values was 0.63 eV off, against 1.03 eV for predicting no change, but among the metal oxides alone it was hardly better than predicting no change. Barriers for electrons failed the same check (1.6 eV off, no better than no change), and oxynitrides, the interface's own dipole and the other properties are unchecked.", "properties": {"barrier for holes": {"bar": "missed, with an error in a change of 0.63 eV, where 0.5 was allowed and predicting no change gives 1.03", "least_change_taken_as_resolved": "0.65 eV"}}, "failed": {"barrier for electrons": "an error in a change of 1.63 eV, against a bar of 0.50 and 1.60 for predicting no change"}}, "known_limit": "Against 12 measured cases on GaN and SiC, ten of this method's conduction edges were within about 0.8 eV, as often high as low. MgO's was about 3 eV too low, and that of an oxide of Al and Ti 1.5 eV too high. So a change in the barrier for electrons between insulators was no better than predicting none.", "caveats": ["By our own rule, a cell is partly crystallised if its cations' strongest Bragg peak is over half a perfect crystal's. Glassy ones have 0.15 to 0.4 of it, and some lie between.", "The hybrid's gaps of these glasses can miss those of real films by about 2 eV either way. Silica's is 9.9 eV against a measured 8.9 (Afanas'ev and Stesmans, 2000), and MgO's barriers on GaN are 2.3 eV for holes and 0.1 for electrons, against a measured 1.2 and 2.8 (Supardan and colleagues, 2019)."], "quench_ps": 13.8, "partly_crystallised": true, "strongest_bragg_peak_of_the_cations": 0.581, "barriers_ev": {"electrons": -0.109, "holes": 2.865}, "r2scan_gap_at_one_k_point_ev": 2.164, "largest_force_left_ev_angstrom": 0.065, "structure_from_learned_potential": {"lattice_angstrom": [[9.228, 5.328, 0.0], [-9.228, 5.328, 0.0], [0.0, 0.0, 44.812]], "sites_fractional": [["Si", 0.9956, 0.494, 0.6115], ["Si", 0.1675, 0.8424, 0.6119], ["Si", 0.9988, 0.0006, 0.6104], ["Si", 0.1633, 0.331, 0.6115], ["Si", 0.3308, 0.6679, 0.6133], ["Si", 0.3346, 0.1722, 0.6122], ["Si", 0.4986, 0.5011, 0.6122], ["Si", 0.6663, 0.8344, 0.6129], ["Si", 0.5015, 0.0042, 0.6132], ["Si", 0.664, 0.3366, 0.6114], ["Si", 0.8382, 0.6686, 0.6118], ["Si", 0.8346, 0.1653, 0.6106], ["C", 0.1639, 0.6686, 0.5995], ["C", 0.3356, 0.0047, 0.5981], ["C", 0.166, 0.1667, 0.5973], ["C", 0.3318, 0.5017, 0.5983], ["C", 0.499, 0.8341, 0.599], ["C", 0.4988, 0.3365, 0.5974], ["C", 0.6678, 0.6679, 0.599], ["C", 0.8312, 0.9982, 0.5971], ["C", 0.6678, 0.1693, 0.5981], ["C", 0.8331, 0.5006, 0.5973], ["C", 0.0002, 0.8355, 0.5969], ["C", 0.999, 0.3321, 0.5968], ["Si", 0.1663, 0.6671, 0.5561], ["Si", 0.3339, 0.0009, 0.5558], ["Si", 0.1667, 0.1667, 0.5554], ["Si", 0.3332, 0.5005, 0.5559], ["Si", 0.4997, 0.8333, 0.5562], ["Si", 0.4996, 0.3339, 0.5554], ["Si", 0.6668, 0.6669, 0.556], ["Si", 0.8326, 0.9994, 0.5552], ["Si", 0.6666, 0.167, 0.5557], ["Si", 0.8333, 0.5, 0.5554], ["Si", 0.0001, 0.8336, 0.5551], ["Si", 0.9997, 0.3332, 0.5551], ["C", 0.1667, 0.5, 0.5414], ["C", 0.3333, 0.8333, 0.5414], ["C", 0.1667, 1.0, 0.5414], ["C", 0.3333, 0.3333, 0.5414], ["C", 0.5, 0.6667, 0.5414], ["C", 0.5, 0.1667, 0.5414], ["C", 0.6667, 0.5, 0.5414], ["C", 0.8333, 0.8333, 0.5414], ["C", 0.6667, 1.0, 0.5414], ["C", 0.8333, 0.3333, 0.5414], ["C", 0.0, 0.6667, 0.5414], ["C", 0.0, 0.1667, 0.5414], ["Si", 0.1667, 0.5, 0.4992], ["Si", 0.3333, 0.8333, 0.4992], ["Si", 0.1667, 1.0, 0.4992], ["Si", 0.3333, 0.3333, 0.4992], ["Si", 0.5, 0.6667, 0.4992], ["Si", 0.5, 0.1667, 0.4992], ["Si", 0.6667, 0.5, 0.4992], ["Si", 0.8333, 0.8333, 0.4992], ["Si", 0.6667, 1.0, 0.4992], ["Si", 0.8333, 0.3333, 0.4992], ["Si", 0.0, 0.6667, 0.4992], ["Si", 0.0, 0.1667, 0.4992], ["C", 0.1667, 0.6667, 0.4851], ["C", 0.3333, 0.0, 0.4851], ["C", 0.1667, 0.1667, 0.4851], ["C", 0.3333, 0.5, 0.4851], ["C", 0.5, 0.8333, 0.4851], ["C", 0.5, 0.3333, 0.4851], ["C", 0.6667, 0.6667, 0.4851], ["C", 0.8333, 0.0, 0.4851], ["C", 0.6667, 0.1667, 0.4851], ["C", 0.8333, 0.5, 0.4851], ["C", 0.0, 0.8333, 0.4851], ["C", 0.0, 0.3333, 0.4851], ["Si", 0.1667, 0.6667, 0.443], ["Si", 0.3333, 0.0, 0.443], ["Si", 0.1667, 0.1667, 0.443], ["Si", 0.3333, 0.5, 0.443], ["Si", 0.5, 0.8333, 0.443], ["Si", 0.5, 0.3333, 0.443], ["Si", 0.6667, 0.6667, 0.443], ["Si", 0.8333, 0.0, 0.443], ["Si", 0.6667, 0.1667, 0.443], ["Si", 0.8333, 0.5, 0.443], ["Si", 0.0, 0.8333, 0.443], ["Si", 0.0, 0.3333, 0.443], ["C", 1.0, 0.5, 0.429], ["C", 0.1667, 0.8333, 0.429], ["C", 0.0, 0.0, 0.429], ["C", 0.1667, 0.3333, 0.429], ["C", 0.3333, 0.6667, 0.429], ["C", 0.3333, 0.1667, 0.429], ["C", 0.5, 0.5, 0.429], ["C", 0.6667, 0.8333, 0.429], ["C", 0.5, 1.0, 0.429], ["C", 0.6667, 0.3333, 0.429], ["C", 0.8333, 0.6667, 0.429], ["C", 0.8333, 0.1667, 0.429], ["Si", 1.0, 0.5, 0.3868], ["Si", 0.1667, 0.8333, 0.3868], ["Si", 0.0, 0.0, 0.3868], ["Si", 0.1667, 0.3333, 0.3868], ["Si", 0.3333, 0.6667, 0.3868], ["Si", 0.3333, 0.1667, 0.3868], ["Si", 0.5, 0.5, 0.3868], ["Si", 0.6667, 0.8333, 0.3868], ["Si", 0.5, 1.0, 0.3868], ["Si", 0.6667, 0.3333, 0.3868], ["Si", 0.8333, 0.6667, 0.3868], ["Si", 0.8333, 0.1667, 0.3868], ["C", 0.1667, 0.6667, 0.3727], ["C", 0.3333, 0.0, 0.3727], ["C", 0.1667, 0.1667, 0.3727], ["C", 0.3333, 0.5, 0.3727], ["C", 0.5, 0.8333, 0.3727], ["C", 0.5, 0.3333, 0.3727], ["C", 0.6667, 0.6667, 0.3727], ["C", 0.8333, 0.0, 0.3727], ["C", 0.6667, 0.1667, 0.3727], ["C", 0.8333, 0.5, 0.3727], ["C", 0.0, 0.8333, 0.3727], ["C", 0.0, 0.3333, 0.3727], ["H", 0.1667, 0.6667, 0.3488], ["H", 0.3333, 0.0, 0.3488], ["H", 0.1667, 0.1667, 0.3488], ["H", 0.3333, 0.5, 0.3488], ["H", 0.5, 0.8333, 0.3488], ["H", 0.5, 0.3333, 0.3488], ["H", 0.6667, 0.6667, 0.3488], ["H", 0.8333, 0.0, 0.3488], ["H", 0.6667, 0.1667, 0.3488], ["H", 0.8333, 0.5, 0.3488], ["H", 0.0, 0.8333, 0.3488], ["H", 0.0, 0.3333, 0.3488], ["Si", 0.9982, 0.5034, 0.9995], ["Si", 0.1717, 0.8399, 0.0013], ["Si", 0.998, 0.004, 0.0004], ["Si", 0.1661, 0.3373, 0.9997], ["Si", 0.3313, 0.6706, 0.9997], ["Si", 0.3349, 0.1715, 0.9993], ["Si", 0.4949, 0.5038, 0.9998], ["Si", 0.6616, 0.8354, 0.0007], ["Si", 0.5012, 0.0055, 0.0], ["Si", 0.6662, 0.339, 0.9976], ["Si", 0.8273, 0.6703, 0.9996], ["Si", 0.832, 0.1674, 0.9991], ["C", 0.1652, 0.669, 0.0139], ["C", 0.3354, 0.0056, 0.0146], ["C", 0.1661, 0.17, 0.0136], ["C", 0.3305, 0.5043, 0.0142], ["C", 0.4964, 0.836, 0.0142], ["C", 0.5007, 0.3383, 0.0132], ["C", 0.6632, 0.6692, 0.0143], ["C", 0.8311, 0.0015, 0.0143], ["C", 0.6673, 0.1724, 0.013], ["C", 0.8318, 0.5044, 0.0131], ["C", 0.9994, 0.8357, 0.0132], ["C", 0.9983, 0.3361, 0.0134], ["Si", 0.1664, 0.6666, 0.0562], ["Si", 0.334, 0.0012, 0.0563], ["Si", 0.1667, 0.1674, 0.0559], ["Si", 0.3329, 0.5008, 0.0561], ["Si", 0.4991, 0.8336, 0.0562], ["Si", 0.5005, 0.3341, 0.0556], ["Si", 0.6661, 0.6668, 0.0562], ["Si", 0.833, 0.0005, 0.0562], ["Si", 0.6668, 0.1681, 0.0556], ["Si", 0.8328, 0.5005, 0.0557], ["Si", 0.9997, 0.8335, 0.0559], ["Si", 0.9996, 0.3338, 0.0557], ["C", 0.1667, 0.5, 0.0701], ["C", 0.3333, 0.8333, 0.0701], ["C", 0.1667, 1.0, 0.0701], ["C", 0.3333, 0.3333, 0.0701], ["C", 0.5, 0.6667, 0.0701], ["C", 0.5, 0.1667, 0.0701], ["C", 0.6667, 0.5, 0.0701], ["C", 0.8333, 0.8333, 0.0701], ["C", 0.6667, 1.0, 0.0701], ["C", 0.8333, 0.3333, 0.0701], ["C", 0.0, 0.6667, 0.0701], ["C", 0.0, 0.1667, 0.0701], ["Si", 0.1667, 0.5, 0.1124], ["Si", 0.3333, 0.8333, 0.1124], ["Si", 0.1667, 1.0, 0.1124], ["Si", 0.3333, 0.3333, 0.1124], ["Si", 0.5, 0.6667, 0.1124], ["Si", 0.5, 0.1667, 0.1124], ["Si", 0.6667, 0.5, 0.1124], ["Si", 0.8333, 0.8333, 0.1124], ["Si", 0.6667, 1.0, 0.1124], ["Si", 0.8333, 0.3333, 0.1124], ["Si", 0.0, 0.6667, 0.1124], ["Si", 0.0, 0.1667, 0.1124], ["C", 0.1667, 0.6667, 0.1264], ["C", 0.3333, 0.0, 0.1264], ["C", 0.1667, 0.1667, 0.1264], ["C", 0.3333, 0.5, 0.1264], ["C", 0.5, 0.8333, 0.1264], ["C", 0.5, 0.3333, 0.1264], ["C", 0.6667, 0.6667, 0.1264], ["C", 0.8333, 0.0, 0.1264], ["C", 0.6667, 0.1667, 0.1264], ["C", 0.8333, 0.5, 0.1264], ["C", 0.0, 0.8333, 0.1264], ["C", 0.0, 0.3333, 0.1264], ["Si", 0.1667, 0.6667, 0.1686], ["Si", 0.3333, 0.0, 0.1686], ["Si", 0.1667, 0.1667, 0.1686], ["Si", 0.3333, 0.5, 0.1686], ["Si", 0.5, 0.8333, 0.1686], ["Si", 0.5, 0.3333, 0.1686], ["Si", 0.6667, 0.6667, 0.1686], ["Si", 0.8333, 0.0, 0.1686], ["Si", 0.6667, 0.1667, 0.1686], ["Si", 0.8333, 0.5, 0.1686], ["Si", 0.0, 0.8333, 0.1686], ["Si", 0.0, 0.3333, 0.1686], ["C", 1.0, 0.5, 0.1825], ["C", 0.1667, 0.8333, 0.1825], ["C", 0.0, 0.0, 0.1825], ["C", 0.1667, 0.3333, 0.1825], ["C", 0.3333, 0.6667, 0.1825], ["C", 0.3333, 0.1667, 0.1825], ["C", 0.5, 0.5, 0.1825], ["C", 0.6667, 0.8333, 0.1825], ["C", 0.5, 1.0, 0.1825], ["C", 0.6667, 0.3333, 0.1825], ["C", 0.8333, 0.6667, 0.1825], ["C", 0.8333, 0.1667, 0.1825], ["Si", 1.0, 0.5, 0.2247], ["Si", 0.1667, 0.8333, 0.2247], ["Si", 0.0, 0.0, 0.2247], ["Si", 0.1667, 0.3333, 0.2247], ["Si", 0.3333, 0.6667, 0.2247], ["Si", 0.3333, 0.1667, 0.2247], ["Si", 0.5, 0.5, 0.2247], ["Si", 0.6667, 0.8333, 0.2247], ["Si", 0.5, 1.0, 0.2247], ["Si", 0.6667, 0.3333, 0.2247], ["Si", 0.8333, 0.6667, 0.2247], ["Si", 0.8333, 0.1667, 0.2247], ["C", 0.1667, 0.6667, 0.2388], ["C", 0.3333, 0.0, 0.2388], ["C", 0.1667, 0.1667, 0.2388], ["C", 0.3333, 0.5, 0.2388], ["C", 0.5, 0.8333, 0.2388], ["C", 0.5, 0.3333, 0.2388], ["C", 0.6667, 0.6667, 0.2388], ["C", 0.8333, 0.0, 0.2388], ["C", 0.6667, 0.1667, 0.2388], ["C", 0.8333, 0.5, 0.2388], ["C", 0.0, 0.8333, 0.2388], ["C", 0.0, 0.3333, 0.2388], ["H", 0.1667, 0.6667, 0.2627], ["H", 0.3333, 0.0, 0.2627], ["H", 0.1667, 0.1667, 0.2627], ["H", 0.3333, 0.5, 0.2627], ["H", 0.5, 0.8333, 0.2627], ["H", 0.5, 0.3333, 0.2627], ["H", 0.6667, 0.6667, 0.2627], ["H", 0.8333, 0.0, 0.2627], ["H", 0.6667, 0.1667, 0.2627], ["H", 0.8333, 0.5, 0.2627], ["H", 0.0, 0.8333, 0.2627], ["H", 0.0, 0.3333, 0.2627], ["O", 0.2457, 0.8713, 0.7878], ["O", 0.9636, 0.8597, 0.914], ["Hf", 0.7883, 0.9339, 0.8044], ["Y", 0.3133, 0.4751, 0.6766], ["O", 0.4931, 0.6682, 0.7004], ["Y", 0.6896, 0.0884, 0.7485], ["O", 0.1743, 0.3501, 0.9634], ["O", 0.3672, 0.1626, 0.8494], ["O", 0.0299, 0.7385, 0.7424], ["O", 0.4013, 0.7837, 0.8425], ["O", 0.3237, 0.6155, 0.7793], ["O", 0.9312, 0.0408, 0.8391], ["O", 0.6592, 0.0155, 0.797], ["O", 0.8423, 0.1567, 0.6474], ["Y", 0.6807, 0.6077, 0.6816], ["O", 0.9963, 0.509, 0.9623], ["O", 0.5063, 0.0072, 0.6493], ["O", 0.8265, 0.825, 0.7014], ["O", 0.6752, 0.8418, 0.6502], ["O", 0.7806, 0.2638, 0.8804], ["Y", 0.0206, 0.7257, 0.8073], ["Hf", 0.2527, 0.4979, 0.9314], ["O", 0.1877, 0.8463, 0.9644], ["Y", 0.2807, 0.4331, 0.8061], ["Y", 0.2382, 0.8, 0.8666], ["O", 0.668, 0.3603, 0.8399], ["O", 0.8392, 0.5228, 0.9061], ["O", 0.4476, 0.5001, 0.8443], ["Hf", 0.8545, 0.4774, 0.8631], ["O", 0.8333, 0.6415, 0.8462], ["Y", 0.9985, 0.6921, 0.9357], ["O", 0.3343, 0.1681, 0.9634], ["O", 0.3259, 0.6654, 0.6504], ["O", 0.5178, 0.3112, 0.8968], ["O", 0.8547, 0.6702, 0.6483], ["Y", 0.7791, 0.2869, 0.6748], ["Y", 0.8638, 0.8063, 0.7489], ["O", 0.6644, 0.752, 0.7765], ["O", 0.9641, 0.8942, 0.7941], ["O", 0.1006, 0.884, 0.8466], ["Y", 0.4693, 0.8525, 0.6837], ["O", 0.8401, 0.0279, 0.9018], ["Hf", 0.8093, 0.8936, 0.9343], ["Hf", 0.5528, 0.1869, 0.8703], ["O", 0.6838, 0.7822, 0.837], ["O", 0.2775, 0.3762, 0.7251], ["Y", 0.4393, 0.2938, 0.7437], ["O", 0.8422, 0.4987, 0.6978], ["Y", 0.6456, 0.5543, 0.8148], ["Y", 0.8793, 0.8424, 0.8683], ["Y", 0.5027, 0.694, 0.8729], ["O", 0.2004, 0.8595, 0.911], ["Y", 0.8391, 0.3186, 0.9328], ["Y", 0.174, 0.0498, 0.9316], ["Hf", 0.3468, 0.3202, 0.8731], ["O", 0.1718, 0.1933, 0.8981], ["Y", 0.0392, 0.6614, 0.6753], ["O", 0.1563, 0.2272, 0.7807], ["Hf", 0.8423, 0.9969, 0.6774], ["O", 0.6559, 0.8373, 0.9645], ["O", 0.8163, 0.6757, 0.9623], ["O", 0.0302, 0.1198, 0.7025], ["O", 0.3976, 0.4836, 0.9044], ["O", 0.8742, 0.033, 0.7578], ["O", 0.1608, 0.8605, 0.6485], ["O", 0.1578, 0.3258, 0.6475], ["O", 0.991, 0.0007, 0.9634], ["O", 0.9273, 0.3121, 0.7415], ["Hf", 0.2488, 0.876, 0.7407], ["O", 0.6776, 0.3539, 0.9606], ["O", 0.4589, 0.4305, 0.7824], ["O", 0.2747, 0.0645, 0.7264], ["O", 0.0644, 0.4039, 0.9088], ["O", 0.0541, 0.5861, 0.8451], ["O", 0.4573, 0.9018, 0.7447], ["O", 0.4984, 0.9999, 0.9636], ["O", 0.3238, 0.6757, 0.9619], ["O", 0.8181, 0.5847, 0.7833], ["O", 0.6162, 0.512, 0.7281], ["O", 0.3331, 0.6989, 0.9045], ["Y", 0.4765, 0.6085, 0.7465], ["Y", 0.4289, 0.8355, 0.7958], ["O", 0.6828, 0.7231, 0.9045], ["O", 0.246, 0.7846, 0.7014], ["O", 0.7066, 0.0519, 0.6997], ["Y", 0.1786, 0.0454, 0.6778], ["Hf", 0.0549, 0.2232, 0.7417], ["Hf", 0.3694, 0.8668, 0.9329], ["O", 0.6229, 0.2533, 0.7459], ["O", 0.1783, 0.285, 0.8442], ["O", 0.8325, 0.1636, 0.963], ["O", 0.6597, 0.3428, 0.6477], ["Y", 0.9868, 0.2134, 0.8767], ["O", 0.4847, 0.5098, 0.9637], ["O", 0.983, 0.4739, 0.6483], ["O", 0.4968, 0.5032, 0.6493], ["Y", 0.1455, 0.0787, 0.8203], ["Y", 0.6153, 0.5012, 0.9297], ["Y", 0.8219, 0.4633, 0.7447], ["O", 0.333, 0.1812, 0.6486], ["O", 0.993, 0.9991, 0.6474], ["O", 0.47, 0.001, 0.8945]]}, "structure_after_r2scan": {"lattice_angstrom": [[9.228, 5.328, 0.0], [-9.228, 5.328, 0.0], [0.0, 0.0, 44.812]], "sites_fractional": [["Si", 0.997, 0.4908, 0.6115], ["Si", 0.1693, 0.836, 0.6125], ["Si", 0.0016, 0.9976, 0.6102], ["Si", 0.1651, 0.3283, 0.6112], ["Si", 0.3336, 0.6643, 0.6123], ["Si", 0.3358, 0.1688, 0.6117], ["Si", 0.498, 0.4972, 0.6116], ["Si", 0.6679, 0.8314, 0.6123], ["Si", 0.5048, 0.0032, 0.6139], ["Si", 0.665, 0.3376, 0.6112], ["Si", 0.8404, 0.6656, 0.6121], ["Si", 0.839, 0.162, 0.6107], ["C", 0.1658, 0.665, 0.5993], ["C", 0.3371, 0.0008, 0.5987], ["C", 0.1675, 0.1641, 0.5971], ["C", 0.3328, 0.4985, 0.5976], ["C", 0.5013, 0.8334, 0.599], ["C", 0.4991, 0.3335, 0.5969], ["C", 0.6692, 0.6648, 0.5991], ["C", 0.8335, 0.9951, 0.597], ["C", 0.6708, 0.1689, 0.599], ["C", 0.8348, 0.4989, 0.5971], ["C", 0.0029, 0.8326, 0.5973], ["C", 0.0008, 0.3294, 0.5967], ["Si", 0.1663, 0.6665, 0.5561], ["Si", 0.3341, 1.0, 0.556], ["Si", 0.1669, 0.1662, 0.5553], ["Si", 0.3332, 0.4997, 0.5555], ["Si", 0.5002, 0.8335, 0.5561], ["Si", 0.4995, 0.3333, 0.5552], ["Si", 0.6672, 0.6663, 0.556], ["Si", 0.8331, 0.9989, 0.5551], ["Si", 0.6674, 0.1672, 0.556], ["Si", 0.8336, 0.4998, 0.5554], ["Si", 0.0006, 0.833, 0.5553], ["Si", 1.0, 0.3326, 0.5551], ["C", 0.1667, 0.5, 0.5414], ["C", 0.3333, 0.8333, 0.5414], ["C", 0.1667, 1.0, 0.5414], ["C", 0.3333, 0.3333, 0.5414], ["C", 0.5, 0.6667, 0.5414], ["C", 0.5, 0.1667, 0.5414], ["C", 0.6667, 0.5, 0.5414], ["C", 0.8333, 0.8333, 0.5414], ["C", 0.6667, 1.0, 0.5414], ["C", 0.8333, 0.3333, 0.5414], ["C", 0.0, 0.6667, 0.5414], ["C", 0.0, 0.1667, 0.5414], ["Si", 0.1667, 0.5, 0.4992], ["Si", 0.3333, 0.8333, 0.4992], ["Si", 0.1667, 1.0, 0.4992], ["Si", 0.3333, 0.3333, 0.4992], ["Si", 0.5, 0.6667, 0.4992], ["Si", 0.5, 0.1667, 0.4992], ["Si", 0.6667, 0.5, 0.4992], ["Si", 0.8333, 0.8333, 0.4992], ["Si", 0.6667, 1.0, 0.4992], ["Si", 0.8333, 0.3333, 0.4992], ["Si", 0.0, 0.6667, 0.4992], ["Si", 0.0, 0.1667, 0.4992], ["C", 0.1667, 0.6667, 0.4851], ["C", 0.3333, 0.0, 0.4851], ["C", 0.1667, 0.1667, 0.4851], ["C", 0.3333, 0.5, 0.4851], ["C", 0.5, 0.8333, 0.4851], ["C", 0.5, 0.3333, 0.4851], ["C", 0.6667, 0.6667, 0.4851], ["C", 0.8333, 0.0, 0.4851], ["C", 0.6667, 0.1667, 0.4851], ["C", 0.8333, 0.5, 0.4851], ["C", 0.0, 0.8333, 0.4851], ["C", 0.0, 0.3333, 0.4851], ["Si", 0.1667, 0.6667, 0.443], ["Si", 0.3333, 0.0, 0.443], ["Si", 0.1667, 0.1667, 0.443], ["Si", 0.3333, 0.5, 0.443], ["Si", 0.5, 0.8333, 0.443], ["Si", 0.5, 0.3333, 0.443], ["Si", 0.6667, 0.6667, 0.443], ["Si", 0.8333, 0.0, 0.443], ["Si", 0.6667, 0.1667, 0.443], ["Si", 0.8333, 0.5, 0.443], ["Si", 0.0, 0.8333, 0.443], ["Si", 0.0, 0.3333, 0.443], ["C", 1.0, 0.5, 0.429], ["C", 0.1667, 0.8333, 0.429], ["C", 0.0, 0.0, 0.429], ["C", 0.1667, 0.3333, 0.429], ["C", 0.3333, 0.6667, 0.429], ["C", 0.3333, 0.1667, 0.429], ["C", 0.5, 0.5, 0.429], ["C", 0.6667, 0.8333, 0.429], ["C", 0.5, 1.0, 0.429], ["C", 0.6667, 0.3333, 0.429], ["C", 0.8333, 0.6667, 0.429], ["C", 0.8333, 0.1667, 0.429], ["Si", 1.0, 0.5, 0.3868], ["Si", 0.1667, 0.8333, 0.3868], ["Si", 0.0, 0.0, 0.3868], ["Si", 0.1667, 0.3333, 0.3868], ["Si", 0.3333, 0.6667, 0.3868], ["Si", 0.3333, 0.1667, 0.3868], ["Si", 0.5, 0.5, 0.3868], ["Si", 0.6667, 0.8333, 0.3868], ["Si", 0.5, 1.0, 0.3868], ["Si", 0.6667, 0.3333, 0.3868], ["Si", 0.8333, 0.6667, 0.3868], ["Si", 0.8333, 0.1667, 0.3868], ["C", 0.1667, 0.6667, 0.3727], ["C", 0.3333, 0.0, 0.3727], ["C", 0.1667, 0.1667, 0.3727], ["C", 0.3333, 0.5, 0.3727], ["C", 0.5, 0.8333, 0.3727], ["C", 0.5, 0.3333, 0.3727], ["C", 0.6667, 0.6667, 0.3727], ["C", 0.8333, 0.0, 0.3727], ["C", 0.6667, 0.1667, 0.3727], ["C", 0.8333, 0.5, 0.3727], ["C", 0.0, 0.8333, 0.3727], ["C", 0.0, 0.3333, 0.3727], ["H", 0.1667, 0.6667, 0.3488], ["H", 0.3333, 0.0, 0.3488], ["H", 0.1667, 0.1667, 0.3488], ["H", 0.3333, 0.5, 0.3488], ["H", 0.5, 0.8333, 0.3488], ["H", 0.5, 0.3333, 0.3488], ["H", 0.6667, 0.6667, 0.3488], ["H", 0.8333, 0.0, 0.3488], ["H", 0.6667, 0.1667, 0.3488], ["H", 0.8333, 0.5, 0.3488], ["H", 0.0, 0.8333, 0.3488], ["H", 0.0, 0.3333, 0.3488], ["Si", 0.9986, 0.4984, 0.0006], ["Si", 0.1656, 0.8377, 0.0023], ["Si", 0.9984, 0.0004, 0.0003], ["Si", 0.1649, 0.3331, 0.0003], ["Si", 0.3304, 0.6675, 0.9995], ["Si", 0.3356, 0.1708, 0.9997], ["Si", 0.4942, 0.5009, 0.9988], ["Si", 0.6624, 0.8343, 0.9992], ["Si", 0.4972, 0.0015, 0.9999], ["Si", 0.668, 0.3351, 0.9979], ["Si", 0.8292, 0.6675, 0.9995], ["Si", 0.8311, 0.1637, 0.9997], ["C", 0.1652, 0.6675, 0.0138], ["C", 0.3337, 0.0034, 0.0147], ["C", 0.1657, 0.1669, 0.0137], ["C", 0.3308, 0.5018, 0.0139], ["C", 0.4971, 0.8338, 0.0133], ["C", 0.5022, 0.3376, 0.0129], ["C", 0.6628, 0.6671, 0.0129], ["C", 0.8308, 0.9982, 0.0138], ["C", 0.6652, 0.1678, 0.0131], ["C", 0.8325, 0.5017, 0.0132], ["C", 0.9956, 0.833, 0.0145], ["C", 0.9977, 0.332, 0.0141], ["Si", 0.1666, 0.6664, 0.0562], ["Si", 0.3339, 0.0011, 0.0564], ["Si", 0.1663, 0.1664, 0.056], ["Si", 0.3331, 0.5005, 0.056], ["Si", 0.4994, 0.8331, 0.0559], ["Si", 0.5008, 0.3343, 0.0555], ["Si", 0.6659, 0.6666, 0.0557], ["Si", 0.8328, 0.9994, 0.056], ["Si", 0.6662, 0.1671, 0.0556], ["Si", 0.8328, 0.5002, 0.0558], ["Si", 0.9985, 0.833, 0.0564], ["Si", 0.9995, 0.3328, 0.0561], ["C", 0.1667, 0.5, 0.0701], ["C", 0.3333, 0.8333, 0.0701], ["C", 0.1667, 1.0, 0.0701], ["C", 0.3333, 0.3333, 0.0701], ["C", 0.5, 0.6667, 0.0701], ["C", 0.5, 0.1667, 0.0701], ["C", 0.6667, 0.5, 0.0701], ["C", 0.8333, 0.8333, 0.0701], ["C", 0.6667, 1.0, 0.0701], ["C", 0.8333, 0.3333, 0.0701], ["C", 0.0, 0.6667, 0.0701], ["C", 0.0, 0.1667, 0.0701], ["Si", 0.1667, 0.5, 0.1124], ["Si", 0.3333, 0.8333, 0.1124], ["Si", 0.1667, 1.0, 0.1124], ["Si", 0.3333, 0.3333, 0.1124], ["Si", 0.5, 0.6667, 0.1124], ["Si", 0.5, 0.1667, 0.1124], ["Si", 0.6667, 0.5, 0.1124], ["Si", 0.8333, 0.8333, 0.1124], ["Si", 0.6667, 1.0, 0.1124], ["Si", 0.8333, 0.3333, 0.1124], ["Si", 0.0, 0.6667, 0.1124], ["Si", 0.0, 0.1667, 0.1124], ["C", 0.1667, 0.6667, 0.1264], ["C", 0.3333, 0.0, 0.1264], ["C", 0.1667, 0.1667, 0.1264], ["C", 0.3333, 0.5, 0.1264], ["C", 0.5, 0.8333, 0.1264], ["C", 0.5, 0.3333, 0.1264], ["C", 0.6667, 0.6667, 0.1264], ["C", 0.8333, 0.0, 0.1264], ["C", 0.6667, 0.1667, 0.1264], ["C", 0.8333, 0.5, 0.1264], ["C", 0.0, 0.8333, 0.1264], ["C", 0.0, 0.3333, 0.1264], ["Si", 0.1667, 0.6667, 0.1686], ["Si", 0.3333, 0.0, 0.1686], ["Si", 0.1667, 0.1667, 0.1686], ["Si", 0.3333, 0.5, 0.1686], ["Si", 0.5, 0.8333, 0.1686], ["Si", 0.5, 0.3333, 0.1686], ["Si", 0.6667, 0.6667, 0.1686], ["Si", 0.8333, 0.0, 0.1686], ["Si", 0.6667, 0.1667, 0.1686], ["Si", 0.8333, 0.5, 0.1686], ["Si", 0.0, 0.8333, 0.1686], ["Si", 0.0, 0.3333, 0.1686], ["C", 1.0, 0.5, 0.1825], ["C", 0.1667, 0.8333, 0.1825], ["C", 0.0, 0.0, 0.1825], ["C", 0.1667, 0.3333, 0.1825], ["C", 0.3333, 0.6667, 0.1825], ["C", 0.3333, 0.1667, 0.1825], ["C", 0.5, 0.5, 0.1825], ["C", 0.6667, 0.8333, 0.1825], ["C", 0.5, 1.0, 0.1825], ["C", 0.6667, 0.3333, 0.1825], ["C", 0.8333, 0.6667, 0.1825], ["C", 0.8333, 0.1667, 0.1825], ["Si", 1.0, 0.5, 0.2247], ["Si", 0.1667, 0.8333, 0.2247], ["Si", 0.0, 0.0, 0.2247], ["Si", 0.1667, 0.3333, 0.2247], ["Si", 0.3333, 0.6667, 0.2247], ["Si", 0.3333, 0.1667, 0.2247], ["Si", 0.5, 0.5, 0.2247], ["Si", 0.6667, 0.8333, 0.2247], ["Si", 0.5, 1.0, 0.2247], ["Si", 0.6667, 0.3333, 0.2247], ["Si", 0.8333, 0.6667, 0.2247], ["Si", 0.8333, 0.1667, 0.2247], ["C", 0.1667, 0.6667, 0.2388], ["C", 0.3333, 0.0, 0.2388], ["C", 0.1667, 0.1667, 0.2388], ["C", 0.3333, 0.5, 0.2388], ["C", 0.5, 0.8333, 0.2388], ["C", 0.5, 0.3333, 0.2388], ["C", 0.6667, 0.6667, 0.2388], ["C", 0.8333, 0.0, 0.2388], ["C", 0.6667, 0.1667, 0.2388], ["C", 0.8333, 0.5, 0.2388], ["C", 0.0, 0.8333, 0.2388], ["C", 0.0, 0.3333, 0.2388], ["H", 0.1667, 0.6667, 0.2627], ["H", 0.3333, 0.0, 0.2627], ["H", 0.1667, 0.1667, 0.2627], ["H", 0.3333, 0.5, 0.2627], ["H", 0.5, 0.8333, 0.2627], ["H", 0.5, 0.3333, 0.2627], ["H", 0.6667, 0.6667, 0.2627], ["H", 0.8333, 0.0, 0.2627], ["H", 0.6667, 0.1667, 0.2627], ["H", 0.8333, 0.5, 0.2627], ["H", 0.0, 0.8333, 0.2627], ["H", 0.0, 0.3333, 0.2627], ["O", 0.2414, 0.8211, 0.7829], ["O", 0.9862, 0.8386, 0.9138], ["Hf", 0.8034, 0.9079, 0.804], ["Y", 0.3088, 0.4695, 0.6768], ["O", 0.5025, 0.6476, 0.6996], ["Y", 0.7024, 0.0632, 0.7489], ["O", 0.1729, 0.3414, 0.9641], ["O", 0.3903, 0.137, 0.8477], ["O", 0.041, 0.7357, 0.7289], ["O", 0.4043, 0.7405, 0.8406], ["O", 0.3425, 0.5857, 0.7783], ["O", 0.9467, 0.0168, 0.8388], ["O", 0.666, 0.9808, 0.7969], ["O", 0.8483, 0.147, 0.6475], ["Y", 0.6751, 0.5722, 0.6797], ["O", 0.9985, 0.4955, 0.9636], ["O", 0.5199, 0.0124, 0.6505], ["O", 0.812, 0.7993, 0.7012], ["O", 0.6752, 0.8376, 0.6497], ["O", 0.8038, 0.2453, 0.881], ["Y", 0.0357, 0.6993, 0.8091], ["Hf", 0.2836, 0.4839, 0.9329], ["O", 0.1624, 0.8462, 0.9663], ["Y", 0.3042, 0.4072, 0.8058], ["Y", 0.2568, 0.7687, 0.8679], ["O", 0.6932, 0.335, 0.8384], ["O", 0.8556, 0.5064, 0.9062], ["O", 0.4709, 0.4677, 0.8433], ["Hf", 0.8716, 0.4562, 0.8638], ["O", 0.8509, 0.6185, 0.8454], ["Y", 0.0187, 0.6764, 0.9366], ["O", 0.3411, 0.176, 0.9637], ["O", 0.3362, 0.6605, 0.6491], ["O", 0.5388, 0.2833, 0.896], ["O", 0.8581, 0.6643, 0.6487], ["Y", 0.7551, 0.2542, 0.672], ["Y", 0.8862, 0.7961, 0.7468], ["O", 0.6848, 0.724, 0.7755], ["O", 0.9823, 0.8693, 0.7942], ["O", 0.1234, 0.8591, 0.8473], ["Y", 0.4848, 0.8348, 0.6816], ["O", 0.857, 0.9932, 0.9007], ["Hf", 0.8215, 0.8621, 0.9347], ["Hf", 0.577, 0.1655, 0.8683], ["O", 0.7009, 0.7541, 0.8363], ["O", 0.2824, 0.3529, 0.7247], ["Y", 0.4464, 0.2623, 0.7435], ["O", 0.8406, 0.4611, 0.6976], ["Y", 0.6681, 0.5347, 0.8126], ["Y", 0.8963, 0.8208, 0.869], ["Y", 0.5205, 0.661, 0.8709], ["O", 0.2383, 0.8332, 0.9142], ["Y", 0.8605, 0.3124, 0.933], ["Y", 0.1912, 0.0258, 0.9341], ["Hf", 0.3639, 0.2885, 0.8727], ["O", 0.1877, 0.1553, 0.8963], ["Y", 0.0381, 0.6453, 0.6777], ["O", 0.1816, 0.1984, 0.7797], ["Hf", 0.8463, 0.9775, 0.6773], ["O", 0.6597, 0.8361, 0.962], ["O", 0.8238, 0.6709, 0.9616], ["O", 0.0338, 0.0879, 0.7048], ["O", 0.4133, 0.45, 0.9035], ["O", 0.889, 0.0117, 0.7596], ["O", 0.1658, 0.8458, 0.6498], ["O", 0.1604, 0.3208, 0.6472], ["O", 0.9953, 0.9918, 0.963], ["O", 0.9428, 0.2899, 0.7443], ["Hf", 0.2615, 0.8442, 0.7367], ["O", 0.684, 0.346, 0.9609], ["O", 0.48, 0.4067, 0.7815], ["O", 0.3004, 0.0371, 0.7221], ["O", 0.0918, 0.3865, 0.9095], ["O", 0.0704, 0.5608, 0.8465], ["O", 0.472, 0.879, 0.7439], ["O", 0.4874, 0.9918, 0.9632], ["O", 0.3282, 0.6674, 0.9613], ["O", 0.8481, 0.5702, 0.7805], ["O", 0.6105, 0.47, 0.7255], ["O", 0.3683, 0.6745, 0.9038], ["Y", 0.494, 0.5826, 0.7449], ["Y", 0.4349, 0.8036, 0.794], ["O", 0.6974, 0.6937, 0.9039], ["O", 0.258, 0.7286, 0.7016], ["O", 0.7138, 0.0355, 0.6997], ["Y", 0.1869, 0.033, 0.6771], ["Hf", 0.0717, 0.2037, 0.7424], ["Hf", 0.4223, 0.8551, 0.93], ["O", 0.632, 0.2248, 0.7473], ["O", 0.1964, 0.2616, 0.8441], ["O", 0.8311, 0.1568, 0.9637], ["O", 0.6585, 0.3503, 0.6476], ["Y", 0.0082, 0.1905, 0.8784], ["O", 0.4814, 0.5035, 0.9619], ["O", 0.9829, 0.4675, 0.6479], ["O", 0.4914, 0.4951, 0.6486], ["Y", 0.1593, 0.0526, 0.8206], ["Y", 0.622, 0.4746, 0.9302], ["Y", 0.8295, 0.4294, 0.7438], ["O", 0.3356, 0.1752, 0.6481], ["O", 0.9986, 0.9922, 0.6473], ["O", 0.5031, 0.9738, 0.8908]]}, "definitions": "The barrier for holes is the channel's valence edge less the insulator's, and that for electrons is the insulator's conduction edge less the channel's. By our own rule, the glass's valence edge passes over one filled level for every 20 anions, which in oxides usually puts it 0.2 to 0.7 eV under the highest, and with nitrogen can put it further. Its conduction edge passes over up to as many empty levels that are spread over fewer than ten atoms.", "run_times": ["r²SCAN and HSE06 on the channel's crystal (8 atoms): 8 s on 16 vCPUs (Intel Xeon).", "melt, quench and vibrations of the glass with PET-MAD, 6 runs (98 atoms): 1,055 to 2,148 s each on 4 vCPUs (AMD EPYC, Intel Xeon).", "r²SCAN relaxation of the glass in the DFT code, 6 runs (98 atoms): 150 to 453 s each on 16 vCPUs (AMD EPYC, Intel Xeon).", "levels of the glass in the DFT code, once with HSE06 and twice with dielectric-dependent PBE0, 6 runs (98 atoms): 297 to 705 s each on 16 vCPUs (AMD EPYC, Intel Xeon).", "melt and quench of the insulator on the channel with PET-MAD, 10 runs (270 atoms): 966 to 1,802 s each on 16 vCPUs (AMD EPYC, Intel Xeon).", "r²SCAN relaxation of the stack in the DFT code, 10 runs (366 atoms): 234 to 799 s each on 16 vCPUs (AMD EPYC, Intel Xeon)."]}